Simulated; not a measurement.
{"formula": "HgCdO2", "space_group": "R-3m", "property": "point defect", "of": {"defect": "Ni on Cd's site"}, "method": {"name": "HSE06 supercell at one k-point, with the atoms held where r²SCAN left them after a search in PBEsol, and corrected for its size", "program": "VASP 6.6.1, with our DFT code for the band gap and the permittivities, and pydefect 0.10.1 for the correction", "known_error": "Twelve levels of V to Ni in five semiconductors, none an oxide or halide, lay 0.2 eV too near the valence band on average and up to 0.75."}, "notes": ["Charges from +2 to −2 were calculated, in a supercell of 48 atoms whose images lie 9.6 Å apart. There, at one mean-value k-point, away from Γ, VASP relaxed 25 defect structures with PBEsol, and then, with r²SCAN, the best at each charge that the defect held. A relaxation stops, often at its first step in the second functional, once it is predicted to gain under 4 meV more in the first or 8 meV in the second, and that gain is counted. One that runs out of steps may have up to 50 meV left. The size correction (after Kumagai and Oba) uses a static permittivity of 7.4 to 10.5 by axis.", "VASP then ran HSE06 on three of the defect's structures and on the perfect cell, with the atoms held. Those are the states that were stable in r²SCAN or might become so, with any other spin that lay lowest in PBEsol but that neither of the two could hold, and the hybrid hasn't tested any other charge. The valence-band top is the perfect cell's highest level, moved by r²SCAN's step from its k-point to the true top, and the gap of 1.9 eV is HSE06's by our DFT code. These values leave out spin–orbit coupling, which widens the ground state's gap by 0.04 eV.", "Where Ni has a partly filled d or f shell, its levels are less sure, since its structures and spins come from semilocal functionals, and a hybrid too can misplace such a shell.", "An electron that might trap itself beside it wasn't sought. Only the nearest neighbours are listed, so longer bonds may be left out.", "The remaining notes are on the crystal's structure and ground state.", "The gap of an oxide of Zn, Cd, In or tetravalent Sn in r²SCAN is often half the real one."], "values": {"host_band_gap_eV": 1.92, "stable_charges": [1, 0], "transition_levels": [{"charges": "+1/0", "above_valence_band_eV": 0.45, "below_conduction_band_eV": 1.46}]}, "structure": {"cell": {"a": 3.49, "c": 18.682}, "sites": [["Hg", "3a", 0, 0, 0], ["Cd", "3b", 0, 0, 0.5], ["O", "6c", 0, 0, 0.1057]], "relaxed_in": "r²SCAN", "starting_structure": "a calculated one from the Materials Project"}, "ground_state": {"method": "r²SCAN", "program": "our DFT code", "energy_above_hull_meV_per_atom": 0, "magnetic_order": "none"}, "notes_on_the_results": {"notes": ["As the Fermi level rises through the gap, the defect's charge goes from +1 to 0. (+1/0) lies 0.45 eV above the valence-band top and 1.46 eV below the conduction-band bottom. No negative state was found to be stable in the gap.", "Counting from the valence-band top, the study from r²SCAN's energies, in the same gap, has (+2/+1) at 0.41 eV; (+1/0) at 0.93 eV.", "At a charge of 0, with two unpaired electrons and 88% of the atoms' spin on one Ni, it has 6 O at 2.08 Å, where Cd had 6 O at 2.31 Å. At a charge of +1, with one unpaired electron and 75% of the atoms' spin on one Ni, it has 6 O at 1.94 to 2.12 Å, where Cd had 6 O at 2.31 Å."]}, "run_times": {"this_property": ["Our DFT code, HSE06 single point (4 atoms, 256 k-points): 15 s on 16 vCPUs (AMD EPYC).", "Our DFT code, r²SCAN single point with band energies (4 atoms, 432 k-points, bands at 4 k-points): 5 s on 4 vCPUs (AMD EPYC).", "Our DFT code, r²SCAN DFPT Γ-point phonons, permittivity and Born charges with their ground state (4 atoms, 432 k-points, 1,372-point k-mesh for the density and further k-points of its own for the field's response): 41 s on 16 vCPUs (AMD EPYC).", "pydefect, finite-size charge corrections, 24 runs: 2 to 3 s each on 4 vCPUs (AMD EPYC), summing to 51 s.", "Its runs, timed or not, include those on the perfect crystal, and the semilocal search for the defect's structures."]}}